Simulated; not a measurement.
{"formula": "Ti4NiInN2", "space_group": "P-6m2", "property": "electric field gradients and quadrupole couplings", "method": {"name": "r²SCAN", "program": "our DFT code", "known_error": "In our tests on 74 crystals, none a known magnet or with a U, 83 quadrupole couplings lay typically 10% from the measured ones, but small ones can be far off, and in four salts with nearly degenerate d orbitals Fe's Mössbauer splittings were mostly 1.6 to 3 times too large."}, "notes": ["The gradients are for atoms at rest. Vzz is the tensor's principal value of largest size. A coupling is the size of eQVzz/h, for the isotope's tabulated quadrupole moment Q (Stone, IAEA, INDC(NDS)-0833, 2021). A site's number counts its element's sites in the structure's order.", "Spin–orbit coupling is left out, which can move the gradients at and beside In. In our tests it moved some heavy elements' by next to nothing, and Bi's in Bi₂Se₃ by over half.", "The gradient at Ni is less sure than the known error says. In our repeats of gradients over 0.3 × 10²¹ V/m² that passed our other checks, our DFT code's and VASP's sizes differed by over a quarter at 17 of 48 sites of Ni and 12 of 44 of Ir, against 4% of all others.", "The gradients are those of the magnetic state, whose order, uneven filling of the orbitals or slight distortion can give a site a gradient or an asymmetry that the structure's symmetry forbids. Where it makes a site's atoms differ, the largest is given. An NQR line leaves out the hyperfine field of that order, which would split it."], "caution": "Some of these results are doubtful; see the notes after them.", "structure": {"cell": {"a": 3.007, "c": 13.317}, "sites": [["Ti", "2g", 0, 0, 0.3192], ["Ti", "2h", "1/3", "2/3", 0.1452], ["Ni", "1a", 0, 0, 0], ["In", "1d", "1/3", "2/3", 0.5], ["N", "2i", "2/3", "1/3", 0.2339]], "relaxed_in": "r²SCAN", "starting_structure": "a calculated one from the Open Quantum Materials Database"}, "values": {"sites": {"Ti1": {"Vzz_1e21_V_per_m2": 1.94, "asymmetry": 0.0, "isotope": "49Ti", "quadrupole_coupling_size_MHz": 11.6, "highest_NQR_line_MHz": 2.48}, "Ti2": {"Vzz_1e21_V_per_m2": 0.4, "asymmetry": 0.0, "isotope": "49Ti", "quadrupole_coupling_size_MHz": 2.37, "highest_NQR_line_MHz": 0.508}, "Ni": {"Vzz_1e21_V_per_m2": 0.43, "asymmetry": 0.0, "isotope": "61Ni", "quadrupole_coupling_size_MHz": 1.68, "highest_NQR_line_MHz": 0.84}, "In": {"Vzz_1e21_V_per_m2": -20.5, "asymmetry": 0.0, "Vzz_axis": "along c", "isotope": "115In", "quadrupole_coupling_size_MHz": 382, "highest_NQR_line_MHz": 63.7}, "N": {"Vzz_1e21_V_per_m2": 0.01}}}, "ground_state": {"method": "r²SCAN", "program": "our DFT code", "energy_above_hull_meV_per_atom": 98, "magnetic_order": "ferromagnetic", "kind_of_order_is_decided_in_this_method": false}, "notes_on_the_results": {"notes": ["By Löwdin's projections, In's p orbital along the axis of Vzz holds 1.08 electrons, and the two across it 0.68 each on average. These counts move charge from anions to cations, so they compare only between sites with like neighbours, and to about 0.03 electron. In our tests such counts followed large changes of a gradient, but not always those of about 10%.", "At Ti1, Ti2, Ni and N, a coarser mesh of k-points may change the gradient by up to a quarter, or by 0.04 × 10²¹ V/m² where it is small.", "At N the asymmetry comes out as 0.00, and 14N's coupling and highest NQR line as 0.0025 and 0.0019 MHz. Only Vzz is given as a value, and it shows only that the gradient is near zero, since in a metal so small a one may be mostly the k-mesh's noise.", "The remaining notes are on the crystal's structure and ground state.", "The magnetic order is undecided, since the lowest states are too close to rank with confidence. DFT often gives a metal weak moments that the real one lacks, so this one's may not be real."]}, "run_times": {"this_property": ["Our DFT code, r²SCAN single point with electric field gradients, 2 runs (8 atoms, spin-polarised): 68 s (2,205 k-points) and 2.5 min (5,103 k-points) on 16 vCPUs (Intel Xeon).", "Our DFT code, r²SCAN single point (8 atoms, 1,024 k-points, spin-polarised): 4.1 min on 4 vCPUs (Intel Xeon).", "Together these used 75 vCPU-minutes."]}}